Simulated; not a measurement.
{"series": "Ions by the loss of NH2 from SiHₙ(NH2)2, in the gas", "what_changes": "the number of H ligands, n", "about": "These values are gathered from the members' own records, and the series may have further members that aren't given here. A pair of members is compared in the methods that have both. The methods disagree on it if two put it in opposite orders, each by more than any stated margin, and it's otherwise too close to tell if one is within that margin. Signs are counted likewise. A percentage is null where the mean size is within the margin. Agreement between methods doesn't show that they're right.", "quantities": [{"quantity": "the threshold at 0 K of dissociative attachment, with the electron on what is lost, in eV", "methods_and_checks": ["A threshold is the least energy that an electron has to bring for the parts at rest, with no barrier or resonance calculated, and a negative one means that the step gives out energy. Single points in PySCF, in a triple-zeta basis with diffuse functions (quadruple zeta for CCSD(T)), on ωB97X-D3(BJ) structures, with a shared spin–orbit shift and, unless the value is vertical, zero-point energy. A member may never have been made. Each ion has the lowest form that any start reached. Other isomers weren't searched for, and may lie lower. Thresholds of attachment aren't checked against measurements."], "members": [{"member": "e⁻ + Si(NH2)2 → Si(NH2) + NH2⁻", "ωB97M-V": 3.67, "PBE0-D3(BJ)": 3.59, "r²SCAN-D4": 3.52, "B2GP-PLYP-D3(BJ)": 3.58, "CCSD(T)": 3.53}, {"member": "e⁻ + SiH(NH2)2 → SiH(NH2) + NH2⁻", "ωB97M-V": 1.99, "PBE0-D3(BJ)": 2.33, "r²SCAN-D4": 2.37, "B2GP-PLYP-D3(BJ)": 2.16, "CCSD(T)": 2.01}, {"member": "e⁻ + SiH2(NH2)2 → SiH2(NH2) + NH2⁻", "ωB97M-V": 3.93, "PBE0-D3(BJ)": 3.82, "r²SCAN-D4": 3.71, "B2GP-PLYP-D3(BJ)": 3.86, "CCSD(T)": 3.84}], "agreement": {"margin": 0.05, "all methods": {"on_each_member's_sign": {"agree": 3, "disagree": 0}, "on_each_pair's_order": {"agree": 3, "disagree": 0}}, "PBE0-D3(BJ) against ωB97M-V": {"on_each_member's_sign": {"agree": 3, "disagree": 0}, "on_each_pair's_order": {"agree": 3, "disagree": 0}, "mean_difference": 0.05, "mean_absolute_difference_as_percent_of_the_mean_size": 5.5, "mean_absolute_difference_in_changes_between_members_as_percent_of_their_mean_size": 23.2}, "r²SCAN-D4 against ωB97M-V": {"on_each_member's_sign": {"agree": 3, "disagree": 0}, "on_each_pair's_order": {"agree": 3, "disagree": 0}, "mean_difference": 0.00333, "mean_absolute_difference_as_percent_of_the_mean_size": 7.8, "mean_absolute_difference_in_changes_between_members_as_percent_of_their_mean_size": 30.9}, "B2GP-PLYP-D3(BJ) against ωB97M-V": {"on_each_member's_sign": {"agree": 3, "disagree": 0}, "on_each_pair's_order": {"agree": 3, "disagree": 0}, "mean_difference": 0.00333, "mean_absolute_difference_as_percent_of_the_mean_size": 3.4, "mean_absolute_difference_in_changes_between_members_as_percent_of_their_mean_size": 13.4}, "CCSD(T) against ωB97M-V": {"on_each_member's_sign": {"agree": 3, "disagree": 0}, "on_each_pair's_order": {"agree": 3, "disagree": 0}, "mean_difference": -0.07, "mean_absolute_difference_as_percent_of_the_mean_size": 2.6, "mean_absolute_difference_in_changes_between_members_as_percent_of_their_mean_size": 8.2}}}, {"quantity": "the threshold at 0 K of dissociative ionisation, in eV", "methods_and_checks": ["A threshold is the least energy that an electron has to bring for the parts at rest, with no barrier or resonance calculated, and a negative one means that the step gives out energy. Single points in PySCF, in a triple-zeta basis with diffuse functions (quadruple zeta for CCSD(T)), on ωB97X-D3(BJ) structures, with a shared spin–orbit shift and, unless the value is vertical, zero-point energy. A member may never have been made. Each ion has the lowest form that any start reached. Other isomers weren't searched for, and may lie lower. The check that follows covers only the members that are marked as within it. On 16 measured thresholds of dissociative ionisation (of halomethanes, three hydrides and three carbonyls), ωB97M-V is off by a mean of 0.25 eV (2.1%), which passes the limit of 3% that was set beforehand, as do its trends."], "members": [{"member": "e⁻ + Si(NH2)2 → Si(NH2)⁺ + NH2 + 2 e⁻", "ωB97M-V": 10.97, "PBE0-D3(BJ)": 11.1, "r²SCAN-D4": 11.08, "B2GP-PLYP-D3(BJ)": 11.01, "CCSD(T)": 11.08}, {"member": "e⁻ + SiH(NH2)2 → SiH(NH2)⁺ + NH2 + 2 e⁻", "ωB97M-V": 11.14, "PBE0-D3(BJ)": 11.2, "r²SCAN-D4": 11.13, "B2GP-PLYP-D3(BJ)": 11.14, "CCSD(T)": 11.22}, {"member": "e⁻ + SiH2(NH2)2 → SiH2(NH2)⁺ + NH2 + 2 e⁻", "ωB97M-V": 11.18, "PBE0-D3(BJ)": 11.15, "r²SCAN-D4": 11.1, "B2GP-PLYP-D3(BJ)": 11.13, "CCSD(T)": 11.22}], "agreement": {"margin": 0.05, "all methods": {"on_each_member's_sign": {"agree": 3, "disagree": 0}, "on_each_pair's_order": {"agree": 0, "disagree": 0, "too_close_to_tell": 3}}, "PBE0-D3(BJ) against ωB97M-V": {"on_each_member's_sign": {"agree": 3, "disagree": 0}, "on_each_pair's_order": {"agree": 1, "disagree": 0, "too_close_to_tell": 2}, "mean_difference": 0.0533, "mean_absolute_difference_as_percent_of_the_mean_size": 0.7, "mean_absolute_difference_in_changes_between_members_as_percent_of_their_mean_size": 76.2}, "r²SCAN-D4 against ωB97M-V": {"on_each_member's_sign": {"agree": 3, "disagree": 0}, "on_each_pair's_order": {"agree": 0, "disagree": 0, "too_close_to_tell": 3}, "mean_difference": 0.00667, "mean_absolute_difference_as_percent_of_the_mean_size": 0.6, "mean_absolute_difference_in_changes_between_members_as_percent_of_their_mean_size": 90.5}, "B2GP-PLYP-D3(BJ) against ωB97M-V": {"on_each_member's_sign": {"agree": 3, "disagree": 0}, "on_each_pair's_order": {"agree": 2, "disagree": 0, "too_close_to_tell": 1}, "mean_difference": -0.00333, "mean_absolute_difference_as_percent_of_the_mean_size": 0.3, "mean_absolute_difference_in_changes_between_members_as_percent_of_their_mean_size": 42.9}, "CCSD(T) against ωB97M-V": {"on_each_member's_sign": {"agree": 3, "disagree": 0}, "on_each_pair's_order": {"agree": 2, "disagree": 0, "too_close_to_tell": 1}, "mean_difference": 0.0767, "mean_absolute_difference_as_percent_of_the_mean_size": 0.7, "mean_absolute_difference_in_changes_between_members_as_percent_of_their_mean_size": 33.3}}}, {"quantity": "the threshold at 0 K of dissociative attachment, with the electron on what remains, in eV", "methods_and_checks": ["A threshold is the least energy that an electron has to bring for the parts at rest, with no barrier or resonance calculated, and a negative one means that the step gives out energy. Single points in PySCF, in a triple-zeta basis with diffuse functions (quadruple zeta for CCSD(T)), on ωB97X-D3(BJ) structures, with a shared spin–orbit shift and, unless the value is vertical, zero-point energy. A member may never have been made. Each ion has the lowest form that any start reached. Other isomers weren't searched for, and may lie lower. Thresholds of attachment aren't checked against measurements."], "members": [{"member": "e⁻ + Si(NH2)2 → Si(NH2)⁻ + NH2", "note": "The singlet of Si(NH2)⁻ lies too close to its triplet to be sure of its spin.", "ωB97M-V": 4.41, "PBE0-D3(BJ)": 4.03, "r²SCAN-D4": 3.89, "B2GP-PLYP-D3(BJ)": 4.27, "CCSD(T)": 4.22}, {"member": "e⁻ + SiH(NH2)2 → SiH(NH2)⁻ + NH2", "ωB97M-V": 2.82, "PBE0-D3(BJ)": 2.8, "r²SCAN-D4": 2.75, "B2GP-PLYP-D3(BJ)": 2.91, "CCSD(T)": 2.8}, {"member": "e⁻ + SiH2(NH2)2 → SiH2(NH2)⁻ + NH2", "ωB97M-V": 3.57, "PBE0-D3(BJ)": 3.49, "r²SCAN-D4": 3.44, "B2GP-PLYP-D3(BJ)": 3.66, "CCSD(T)": 3.57}], "agreement": {"margin": 0.05, "all methods": {"on_each_member's_sign": {"agree": 3, "disagree": 0}, "on_each_pair's_order": {"agree": 3, "disagree": 0}}, "PBE0-D3(BJ) against ωB97M-V": {"on_each_member's_sign": {"agree": 3, "disagree": 0}, "on_each_pair's_order": {"agree": 3, "disagree": 0}, "mean_difference": -0.16, "mean_absolute_difference_as_percent_of_the_mean_size": 4.4, "mean_absolute_difference_in_changes_between_members_as_percent_of_their_mean_size": 22.6}, "r²SCAN-D4 against ωB97M-V": {"on_each_member's_sign": {"agree": 3, "disagree": 0}, "on_each_pair's_order": {"agree": 3, "disagree": 0}, "mean_difference": -0.24, "mean_absolute_difference_as_percent_of_the_mean_size": 6.7, "mean_absolute_difference_in_changes_between_members_as_percent_of_their_mean_size": 28.3}, "B2GP-PLYP-D3(BJ) against ωB97M-V": {"on_each_member's_sign": {"agree": 3, "disagree": 0}, "on_each_pair's_order": {"agree": 3, "disagree": 0}, "mean_difference": 0.0133, "mean_absolute_difference_as_percent_of_the_mean_size": 3.0, "mean_absolute_difference_in_changes_between_members_as_percent_of_their_mean_size": 14.5}, "CCSD(T) against ωB97M-V": {"on_each_member's_sign": {"agree": 3, "disagree": 0}, "on_each_pair's_order": {"agree": 3, "disagree": 0}, "mean_difference": -0.07, "mean_absolute_difference_as_percent_of_the_mean_size": 1.9, "mean_absolute_difference_in_changes_between_members_as_percent_of_their_mean_size": 11.9}}}]}